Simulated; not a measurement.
{"series": "A molecule breaks one of a surface atom's bonds (the etchant: H₂O; the proton's relay: none; the surface: α-cristobalite SiO₂(101) with 4.9 NH₂ per nm²; the site: 1; the atom's end groups at first: F; the kind of bond: one to the solid; the earlier steps' gas: HF)", "what_changes": "the number of earlier steps on that atom", "about": "These values are gathered from the members' own records, and the series may have further members that aren't given here. A pair of members is compared in the methods that have both. The methods disagree on it if two put it in opposite orders, each by more than any stated margin, and it's otherwise too close to tell if one is within that margin. Signs are counted likewise. A percentage is null where the mean size is within the margin. Agreement between methods doesn't show that they're right.", "quantities": [{"quantity": "the barrier from the lowest earlier minimum on the surface to the saddle, in eV", "methods_and_checks": ["Plane-wave PAW DFT on slabs in VASP 6.6.1, with no zero-point terms. A learned potential proposed the structures, r²SCAN+rVV10 converged them, and any other method is a single point on those. Where 17 saddles from the same search were set against experiments, mostly for small molecules on silicon and metals, r²SCAN+rVV10's energy from the gas was off by 0.38 eV on average (70% of their mean size), and too low in 16. Against seven measured activation energies of eliminations from silanes, halodisilanes and germanes in the gas, r²SCAN+rVV10 with zero-point terms was off by 0.18 eV on average (8%), and missed our mark on the changes between like reactions (0.28 eV off, or about 100% of their mean size). On those molecules ωB97M-V (7%) and CCSD(T) (5%) met our marks. The highest step of one atom's removal didn't predict the measured activation energies of eight whole etches of Si and SiO₂, and missed our mark. Three of those, all by halogens or their atoms, had a stage for which no path to a stable product was found, and the other five were off by 0.8 eV on average (about 80%). These checks, and any counts of repeated searches, are from calculations in our DFT code, another code. The quickest 26 of 28 steps that were searched afresh in both codes had the same sort of outcome, though in one a search found only a part of the path. Their r²SCAN+rVV10 barriers and other energies differed by a mean 0.018 eV (under 2%), and by at most 0.05 eV but for two reaction energies (0.13 and 0.28 eV), whose searches probably found different products. The other 2 weren't compared. RPBE has no dispersion term, so can put a state that dispersion binds, as it does a large adsorbed molecule, far too high. The methods' agreement is therefore also counted without it. A value “on a cluster” is a hybrid's on the slab, corrected to the named method on a cluster that is cut from it, and so isn't independent of that hybrid's."], "members": [{"member": "0, (*O)₃SiF, bond to *O (a back bond)", "note": "Its own record lists a doubt.", "r²SCAN+rVV10": 1.36, "CCSD(T) on a cluster": 1.65, "HSE06-D3(BJ)": 1.49, "rev-vdW-DF2": 1.26, "RPBE": 1.6, "ωB97M-V on a cluster": 1.52}, {"member": "1, (*O)₂SiF₂, bond to *O (a back bond)", "note": "Its own record lists a doubt.", "r²SCAN+rVV10": 1.29, "CCSD(T) on a cluster": 1.53, "HSE06-D3(BJ)": 1.37, "rev-vdW-DF2": 1.24, "RPBE": 1.47, "ωB97M-V on a cluster": 1.42}, {"member": "2, (*O)SiF₃, bond to *O (a back bond)", "note": "Its own record lists a doubt.", "r²SCAN+rVV10": 1.25, "CCSD(T) on a cluster": 1.41, "HSE06-D3(BJ)": 1.28, "rev-vdW-DF2": 1.18, "RPBE": 1.14, "ωB97M-V on a cluster": 1.37}], "agreement": {"margin": 0.03, "all methods but CCSD(T) on a cluster and RPBE and ωB97M-V on a cluster": {"on_each_member's_sign": {"agree": 3, "disagree": 0}, "on_each_pair's_order": {"agree": 2, "disagree": 0, "too_close_to_tell": 1}}, "all methods": {"on_each_member's_sign": {"agree": 3, "disagree": 0}, "on_each_pair's_order": {"agree": 2, "disagree": 0, "too_close_to_tell": 1}}, "HSE06-D3(BJ) against r²SCAN+rVV10": {"on_each_member's_sign": {"agree": 3, "disagree": 0}, "on_each_pair's_order": {"agree": 3, "disagree": 0}, "mean_difference": 0.08, "mean_absolute_difference_as_percent_of_the_mean_size": 6.2, "mean_absolute_difference_in_changes_between_members_as_percent_of_their_mean_size": 90.9}, "rev-vdW-DF2 against r²SCAN+rVV10": {"on_each_member's_sign": {"agree": 3, "disagree": 0}, "on_each_pair's_order": {"agree": 2, "disagree": 0, "too_close_to_tell": 1}, "mean_difference": -0.0733, "mean_absolute_difference_as_percent_of_the_mean_size": 5.6, "mean_absolute_difference_in_changes_between_members_as_percent_of_their_mean_size": 45.5}, "CCSD(T) on a cluster against r²SCAN+rVV10": {"on_each_member's_sign": {"agree": 3, "disagree": 0}, "on_each_pair's_order": {"agree": 3, "disagree": 0}, "mean_difference": 0.23, "mean_absolute_difference_as_percent_of_the_mean_size": 17.7, "mean_absolute_difference_in_changes_between_members_as_percent_of_their_mean_size": 118.2}, "RPBE against r²SCAN+rVV10": {"on_each_member's_sign": {"agree": 3, "disagree": 0}, "on_each_pair's_order": {"agree": 3, "disagree": 0}, "mean_difference": 0.103, "mean_absolute_difference_as_percent_of_the_mean_size": 13.6, "mean_absolute_difference_in_changes_between_members_as_percent_of_their_mean_size": 318.2}, "ωB97M-V on a cluster against r²SCAN+rVV10": {"on_each_member's_sign": {"agree": 3, "disagree": 0}, "on_each_pair's_order": {"agree": 3, "disagree": 0}, "mean_difference": 0.137, "mean_absolute_difference_as_percent_of_the_mean_size": 10.5, "mean_absolute_difference_in_changes_between_members_as_percent_of_their_mean_size": 36.4}}}, {"quantity": "the largest rise on the whole way from the reactants to the products, any desorption included, in eV", "methods_and_checks": ["Plane-wave PAW DFT on slabs in VASP 6.6.1, with no zero-point terms. A learned potential proposed the structures, r²SCAN+rVV10 converged them, and any other method is a single point on those. Where 17 saddles from the same search were set against experiments, mostly for small molecules on silicon and metals, r²SCAN+rVV10's energy from the gas was off by 0.38 eV on average (70% of their mean size), and too low in 16. Against seven measured activation energies of eliminations from silanes, halodisilanes and germanes in the gas, r²SCAN+rVV10 with zero-point terms was off by 0.18 eV on average (8%), and missed our mark on the changes between like reactions (0.28 eV off, or about 100% of their mean size). On those molecules ωB97M-V (7%) and CCSD(T) (5%) met our marks. The highest step of one atom's removal didn't predict the measured activation energies of eight whole etches of Si and SiO₂, and missed our mark. Three of those, all by halogens or their atoms, had a stage for which no path to a stable product was found, and the other five were off by 0.8 eV on average (about 80%). These checks, and any counts of repeated searches, are from calculations in our DFT code, another code. The quickest 26 of 28 steps that were searched afresh in both codes had the same sort of outcome, though in one a search found only a part of the path. Their r²SCAN+rVV10 barriers and other energies differed by a mean 0.018 eV (under 2%), and by at most 0.05 eV but for two reaction energies (0.13 and 0.28 eV), whose searches probably found different products. The other 2 weren't compared. RPBE has no dispersion term, so can put a state that dispersion binds, as it does a large adsorbed molecule, far too high. The methods' agreement is therefore also counted without it. A value “on a cluster” is a hybrid's on the slab, corrected to the named method on a cluster that is cut from it, and so isn't independent of that hybrid's."], "members": [{"member": "0, (*O)₃SiF, bond to *O (a back bond)", "note": "Its own record lists a doubt.", "r²SCAN+rVV10": 1.36, "CCSD(T) on a cluster": 1.65, "HSE06-D3(BJ)": 1.49, "rev-vdW-DF2": 1.26, "RPBE": 1.6, "ωB97M-V on a cluster": 1.52}, {"member": "1, (*O)₂SiF₂, bond to *O (a back bond)", "note": "Its own record lists a doubt.", "r²SCAN+rVV10": 1.29, "CCSD(T) on a cluster": 1.53, "HSE06-D3(BJ)": 1.37, "rev-vdW-DF2": 1.24, "RPBE": 1.47, "ωB97M-V on a cluster": 1.42}, {"member": "2, (*O)SiF₃, bond to *O (a back bond)", "note": "Its own record lists a doubt.", "r²SCAN+rVV10": 1.25, "CCSD(T) on a cluster": 1.41, "HSE06-D3(BJ)": 1.28, "rev-vdW-DF2": 1.18, "RPBE": 1.2, "ωB97M-V on a cluster": 1.37}], "agreement": {"margin": 0.03, "all methods but CCSD(T) on a cluster and RPBE and ωB97M-V on a cluster": {"on_each_member's_sign": {"agree": 3, "disagree": 0}, "on_each_pair's_order": {"agree": 2, "disagree": 0, "too_close_to_tell": 1}}, "all methods": {"on_each_member's_sign": {"agree": 3, "disagree": 0}, "on_each_pair's_order": {"agree": 2, "disagree": 0, "too_close_to_tell": 1}}, "HSE06-D3(BJ) against r²SCAN+rVV10": {"on_each_member's_sign": {"agree": 3, "disagree": 0}, "on_each_pair's_order": {"agree": 3, "disagree": 0}, "mean_difference": 0.08, "mean_absolute_difference_as_percent_of_the_mean_size": 6.2, "mean_absolute_difference_in_changes_between_members_as_percent_of_their_mean_size": 90.9}, "rev-vdW-DF2 against r²SCAN+rVV10": {"on_each_member's_sign": {"agree": 3, "disagree": 0}, "on_each_pair's_order": {"agree": 2, "disagree": 0, "too_close_to_tell": 1}, "mean_difference": -0.0733, "mean_absolute_difference_as_percent_of_the_mean_size": 5.6, "mean_absolute_difference_in_changes_between_members_as_percent_of_their_mean_size": 45.5}, "CCSD(T) on a cluster against r²SCAN+rVV10": {"on_each_member's_sign": {"agree": 3, "disagree": 0}, "on_each_pair's_order": {"agree": 3, "disagree": 0}, "mean_difference": 0.23, "mean_absolute_difference_as_percent_of_the_mean_size": 17.7, "mean_absolute_difference_in_changes_between_members_as_percent_of_their_mean_size": 118.2}, "RPBE against r²SCAN+rVV10": {"on_each_member's_sign": {"agree": 3, "disagree": 0}, "on_each_pair's_order": {"agree": 3, "disagree": 0}, "mean_difference": 0.123, "mean_absolute_difference_as_percent_of_the_mean_size": 12.1, "mean_absolute_difference_in_changes_between_members_as_percent_of_their_mean_size": 263.6}, "ωB97M-V on a cluster against r²SCAN+rVV10": {"on_each_member's_sign": {"agree": 3, "disagree": 0}, "on_each_pair's_order": {"agree": 3, "disagree": 0}, "mean_difference": 0.137, "mean_absolute_difference_as_percent_of_the_mean_size": 10.5, "mean_absolute_difference_in_changes_between_members_as_percent_of_their_mean_size": 36.4}}}, {"quantity": "the saddle's energy from the gas, in eV", "methods_and_checks": ["Plane-wave PAW DFT on slabs in VASP 6.6.1, with no zero-point terms. A learned potential proposed the structures, r²SCAN+rVV10 converged them, and any other method is a single point on those. Where 17 saddles from the same search were set against experiments, mostly for small molecules on silicon and metals, r²SCAN+rVV10's energy from the gas was off by 0.38 eV on average (70% of their mean size), and too low in 16. Against seven measured activation energies of eliminations from silanes, halodisilanes and germanes in the gas, r²SCAN+rVV10 with zero-point terms was off by 0.18 eV on average (8%), and missed our mark on the changes between like reactions (0.28 eV off, or about 100% of their mean size). On those molecules ωB97M-V (7%) and CCSD(T) (5%) met our marks. The highest step of one atom's removal didn't predict the measured activation energies of eight whole etches of Si and SiO₂, and missed our mark. Three of those, all by halogens or their atoms, had a stage for which no path to a stable product was found, and the other five were off by 0.8 eV on average (about 80%). These checks, and any counts of repeated searches, are from calculations in our DFT code, another code. The quickest 26 of 28 steps that were searched afresh in both codes had the same sort of outcome, though in one a search found only a part of the path. Their r²SCAN+rVV10 barriers and other energies differed by a mean 0.018 eV (under 2%), and by at most 0.05 eV but for two reaction energies (0.13 and 0.28 eV), whose searches probably found different products. The other 2 weren't compared. RPBE has no dispersion term, so can put a state that dispersion binds, as it does a large adsorbed molecule, far too high. The methods' agreement is therefore also counted without it. A value “on a cluster” is a hybrid's on the slab, corrected to the named method on a cluster that is cut from it, and so isn't independent of that hybrid's."], "members": [{"member": "0, (*O)₃SiF, bond to *O (a back bond)", "note": "Its own record lists a doubt.", "r²SCAN+rVV10": 0.84, "CCSD(T) on a cluster": 1.17, "HSE06-D3(BJ)": 0.99, "rev-vdW-DF2": 0.79, "RPBE": 1.38, "ωB97M-V on a cluster": 1.03}, {"member": "1, (*O)₂SiF₂, bond to *O (a back bond)", "note": "Its own record lists a doubt.", "r²SCAN+rVV10": 0.79, "CCSD(T) on a cluster": 1.1, "HSE06-D3(BJ)": 0.93, "rev-vdW-DF2": 0.8, "RPBE": 1.39, "ωB97M-V on a cluster": 0.98}, {"member": "2, (*O)SiF₃, bond to *O (a back bond)", "note": "Its own record lists a doubt.", "r²SCAN+rVV10": 0.62, "CCSD(T) on a cluster": 0.95, "HSE06-D3(BJ)": 0.78, "rev-vdW-DF2": 0.64, "RPBE": 1.2, "ωB97M-V on a cluster": 0.82}], "agreement": {"margin": 0.03, "all methods but CCSD(T) on a cluster and RPBE and ωB97M-V on a cluster": {"on_each_member's_sign": {"agree": 3, "disagree": 0}, "on_each_pair's_order": {"agree": 2, "disagree": 0, "too_close_to_tell": 1}}, "all methods": {"on_each_member's_sign": {"agree": 3, "disagree": 0}, "on_each_pair's_order": {"agree": 2, "disagree": 0, "too_close_to_tell": 1}}, "HSE06-D3(BJ) against r²SCAN+rVV10": {"on_each_member's_sign": {"agree": 3, "disagree": 0}, "on_each_pair's_order": {"agree": 3, "disagree": 0}, "mean_difference": 0.15, "mean_absolute_difference_as_percent_of_the_mean_size": 20.0, "mean_absolute_difference_in_changes_between_members_as_percent_of_their_mean_size": 9.1}, "rev-vdW-DF2 against r²SCAN+rVV10": {"on_each_member's_sign": {"agree": 3, "disagree": 0}, "on_each_pair's_order": {"agree": 2, "disagree": 0, "too_close_to_tell": 1}, "mean_difference": -0.00667, "mean_absolute_difference_as_percent_of_the_mean_size": 3.6, "mean_absolute_difference_in_changes_between_members_as_percent_of_their_mean_size": 31.8}, "CCSD(T) on a cluster against r²SCAN+rVV10": {"on_each_member's_sign": {"agree": 3, "disagree": 0}, "on_each_pair's_order": {"agree": 3, "disagree": 0}, "mean_difference": 0.323, "mean_absolute_difference_as_percent_of_the_mean_size": 43.1, "mean_absolute_difference_in_changes_between_members_as_percent_of_their_mean_size": 9.1}, "RPBE against r²SCAN+rVV10": {"on_each_member's_sign": {"agree": 3, "disagree": 0}, "on_each_pair's_order": {"agree": 2, "disagree": 0, "too_close_to_tell": 1}, "mean_difference": 0.573, "mean_absolute_difference_as_percent_of_the_mean_size": 76.4, "mean_absolute_difference_in_changes_between_members_as_percent_of_their_mean_size": 27.3}, "ωB97M-V on a cluster against r²SCAN+rVV10": {"on_each_member's_sign": {"agree": 3, "disagree": 0}, "on_each_pair's_order": {"agree": 3, "disagree": 0}, "mean_difference": 0.193, "mean_absolute_difference_as_percent_of_the_mean_size": 25.8, "mean_absolute_difference_in_changes_between_members_as_percent_of_their_mean_size": 4.5}}}, {"quantity": "the adsorption energy, in eV", "methods_and_checks": ["Plane-wave PAW DFT on slabs in VASP 6.6.1, with no zero-point terms. A learned potential proposed the structures, r²SCAN+rVV10 converged them, and any other method is a single point on those. Where 17 saddles from the same search were set against experiments, mostly for small molecules on silicon and metals, r²SCAN+rVV10's energy from the gas was off by 0.38 eV on average (70% of their mean size), and too low in 16. Against seven measured activation energies of eliminations from silanes, halodisilanes and germanes in the gas, r²SCAN+rVV10 with zero-point terms was off by 0.18 eV on average (8%), and missed our mark on the changes between like reactions (0.28 eV off, or about 100% of their mean size). On those molecules ωB97M-V (7%) and CCSD(T) (5%) met our marks. The highest step of one atom's removal didn't predict the measured activation energies of eight whole etches of Si and SiO₂, and missed our mark. Three of those, all by halogens or their atoms, had a stage for which no path to a stable product was found, and the other five were off by 0.8 eV on average (about 80%). These checks, and any counts of repeated searches, are from calculations in our DFT code, another code. The quickest 26 of 28 steps that were searched afresh in both codes had the same sort of outcome, though in one a search found only a part of the path. Their r²SCAN+rVV10 barriers and other energies differed by a mean 0.018 eV (under 2%), and by at most 0.05 eV but for two reaction energies (0.13 and 0.28 eV), whose searches probably found different products. The other 2 weren't compared. RPBE has no dispersion term, so can put a state that dispersion binds, as it does a large adsorbed molecule, far too high. The methods' agreement is therefore also counted without it. A value “on a cluster” is a hybrid's on the slab, corrected to the named method on a cluster that is cut from it, and so isn't independent of that hybrid's."], "members": [{"member": "0, (*O)₃SiF, bond to *O (a back bond)", "note": "Its own record lists a doubt.", "r²SCAN+rVV10": -0.52, "CCSD(T) on a cluster": -0.49, "HSE06-D3(BJ)": -0.5, "rev-vdW-DF2": -0.47, "RPBE": -0.22, "ωB97M-V on a cluster": -0.49}, {"member": "1, (*O)₂SiF₂, bond to *O (a back bond)", "note": "Its own record lists a doubt.", "r²SCAN+rVV10": -0.5, "CCSD(T) on a cluster": -0.43, "HSE06-D3(BJ)": -0.45, "rev-vdW-DF2": -0.44, "RPBE": -0.08, "ωB97M-V on a cluster": -0.44}, {"member": "2, (*O)SiF₃, bond to *O (a back bond)", "note": "Its own record lists a doubt.", "r²SCAN+rVV10": -0.63, "CCSD(T) on a cluster": -0.45, "HSE06-D3(BJ)": -0.5, "rev-vdW-DF2": -0.54, "RPBE": 0.07, "ωB97M-V on a cluster": -0.55}], "agreement": {"margin": 0.03, "all methods but CCSD(T) on a cluster and RPBE and ωB97M-V on a cluster": {"on_each_member's_sign": {"agree": 3, "disagree": 0}, "on_each_pair's_order": {"agree": 1, "disagree": 0, "too_close_to_tell": 2}}, "all methods": {"on_each_member's_sign": {"agree": 2, "disagree": 1}, "on_each_pair's_order": {"agree": 0, "disagree": 2, "too_close_to_tell": 1}}, "HSE06-D3(BJ) against r²SCAN+rVV10": {"on_each_member's_sign": {"agree": 3, "disagree": 0}, "on_each_pair's_order": {"agree": 1, "disagree": 0, "too_close_to_tell": 2}, "mean_difference": 0.0667, "mean_absolute_difference_as_percent_of_the_mean_size": 12.1, "mean_absolute_difference_in_changes_between_members_as_percent_of_their_mean_size": 84.6}, "rev-vdW-DF2 against r²SCAN+rVV10": {"on_each_member's_sign": {"agree": 3, "disagree": 0}, "on_each_pair's_order": {"agree": 2, "disagree": 0, "too_close_to_tell": 1}, "mean_difference": 0.0667, "mean_absolute_difference_as_percent_of_the_mean_size": 12.1, "mean_absolute_difference_in_changes_between_members_as_percent_of_their_mean_size": 30.8}, "CCSD(T) on a cluster against r²SCAN+rVV10": {"on_each_member's_sign": {"agree": 3, "disagree": 0}, "on_each_pair's_order": {"agree": 0, "disagree": 1, "too_close_to_tell": 2}, "mean_difference": 0.0933, "mean_absolute_difference_as_percent_of_the_mean_size": 17.0, "mean_absolute_difference_in_changes_between_members_as_percent_of_their_mean_size": 115.4}, "RPBE against r²SCAN+rVV10": {"on_each_member's_sign": {"agree": 2, "disagree": 1}, "on_each_pair's_order": {"agree": 0, "disagree": 2, "too_close_to_tell": 1}, "mean_difference": 0.473, "mean_absolute_difference_as_percent_of_the_mean_size": 86.1, "mean_absolute_difference_in_changes_between_members_as_percent_of_their_mean_size": 307.7}, "ωB97M-V on a cluster against r²SCAN+rVV10": {"on_each_member's_sign": {"agree": 3, "disagree": 0}, "on_each_pair's_order": {"agree": 2, "disagree": 0, "too_close_to_tell": 1}, "mean_difference": 0.0567, "mean_absolute_difference_as_percent_of_the_mean_size": 10.3, "mean_absolute_difference_in_changes_between_members_as_percent_of_their_mean_size": 38.5}}}, {"quantity": "the reaction energy, in eV", "methods_and_checks": ["Plane-wave PAW DFT on slabs in VASP 6.6.1, with no zero-point terms. A learned potential proposed the structures, r²SCAN+rVV10 converged them, and any other method is a single point on those. Where 17 saddles from the same search were set against experiments, mostly for small molecules on silicon and metals, r²SCAN+rVV10's energy from the gas was off by 0.38 eV on average (70% of their mean size), and too low in 16. Against seven measured activation energies of eliminations from silanes, halodisilanes and germanes in the gas, r²SCAN+rVV10 with zero-point terms was off by 0.18 eV on average (8%), and missed our mark on the changes between like reactions (0.28 eV off, or about 100% of their mean size). On those molecules ωB97M-V (7%) and CCSD(T) (5%) met our marks. The highest step of one atom's removal didn't predict the measured activation energies of eight whole etches of Si and SiO₂, and missed our mark. Three of those, all by halogens or their atoms, had a stage for which no path to a stable product was found, and the other five were off by 0.8 eV on average (about 80%). These checks, and any counts of repeated searches, are from calculations in our DFT code, another code. The quickest 26 of 28 steps that were searched afresh in both codes had the same sort of outcome, though in one a search found only a part of the path. Their r²SCAN+rVV10 barriers and other energies differed by a mean 0.018 eV (under 2%), and by at most 0.05 eV but for two reaction energies (0.13 and 0.28 eV), whose searches probably found different products. The other 2 weren't compared. RPBE has no dispersion term, so can put a state that dispersion binds, as it does a large adsorbed molecule, far too high. The methods' agreement is therefore also counted without it. A value “on a cluster” is a hybrid's on the slab, corrected to the named method on a cluster that is cut from it, and so isn't independent of that hybrid's."], "members": [{"member": "0, (*O)₃SiF, bond to *O (a back bond)", "note": "Its own record lists a doubt.", "r²SCAN+rVV10": -0.25, "CCSD(T) on a cluster": -0.06, "HSE06-D3(BJ)": -0.12, "rev-vdW-DF2": -0.21, "RPBE": 0.26, "ωB97M-V on a cluster": -0.13}, {"member": "1, (*O)₂SiF₂, bond to *O (a back bond)", "note": "Its own record lists a doubt. It's to the lowest product found, which is at another bond or site than the path. The path's own is +0.02 eV in r²SCAN+rVV10.", "r²SCAN+rVV10": -0.43, "HSE06-D3(BJ)": -0.33, "rev-vdW-DF2": -0.37, "RPBE": 0.01}, {"member": "2, (*O)SiF₃, bond to *O (a back bond)", "note": "Its own record lists a doubt. It's to the lowest product found. The path's own is +0.50 eV in r²SCAN+rVV10.", "r²SCAN+rVV10": 0.29, "HSE06-D3(BJ)": 0.33, "rev-vdW-DF2": 0.24, "RPBE": -0.09}], "agreement": {"margin": 0.03, "all methods but CCSD(T) on a cluster and RPBE and ωB97M-V on a cluster": {"on_each_member's_sign": {"agree": 3, "disagree": 0}, "on_each_pair's_order": {"agree": 3, "disagree": 0}}, "all methods": {"on_each_member's_sign": {"agree": 0, "disagree": 2, "too_close_to_tell": 1}, "on_each_pair's_order": {"agree": 1, "disagree": 2}}, "HSE06-D3(BJ) against r²SCAN+rVV10": {"on_each_member's_sign": {"agree": 3, "disagree": 0}, "on_each_pair's_order": {"agree": 3, "disagree": 0}, "mean_difference": 0.09, "mean_absolute_difference_as_percent_of_the_mean_size": 27.8, "mean_absolute_difference_in_changes_between_members_as_percent_of_their_mean_size": 12.5}, "rev-vdW-DF2 against r²SCAN+rVV10": {"on_each_member's_sign": {"agree": 3, "disagree": 0}, "on_each_pair's_order": {"agree": 3, "disagree": 0}, "mean_difference": 0.0167, "mean_absolute_difference_as_percent_of_the_mean_size": 15.5, "mean_absolute_difference_in_changes_between_members_as_percent_of_their_mean_size": 15.3}, "RPBE against r²SCAN+rVV10": {"on_each_member's_sign": {"agree": 0, "disagree": 2, "too_close_to_tell": 1}, "on_each_pair's_order": {"agree": 1, "disagree": 2}, "mean_difference": 0.19, "mean_absolute_difference_as_percent_of_the_mean_size": 137.1, "mean_absolute_difference_in_changes_between_members_as_percent_of_their_mean_size": 123.6}}}]}